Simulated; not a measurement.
{"title": "Cl* + H* → HCl(g), at the two atoms of the upper terrace's last dimer (Si–Cl and Ge–H) on Si(001)-2×1 with rebonded SB steps", "sort": "recombinative desorption", "process": "epitaxy on Si from the vapour, or its doping, pretreatment or contamination", "equation": "Cl* + H* → HCl(g)", "surface": "Si(001)-2×1 with rebonded SB steps: a strip of the top layer, three dimers long, that repeats every eight surface spacings. The steps cross its dimer rows, and the lower terrace's first atoms are bonded to their edges. It is clean but for the reacting site. The site is the two atoms of the upper terrace's last dimer (Si and Ge), of which the first bears Cl and the second H. In the equation, * marks a group on the surface.", "series": [{"series": "recombinative desorption, as the site changes (reaction: Cl* + H* → HCl(g); crystal: Si; face: (001)-2×1 with rebonded SB steps; cover of the other sites: none; site's atoms: Si and Ge)", "what_changes": "the site", "here": "at the two atoms of the upper terrace's last dimer (Si–Cl and Ge–H)"}, {"series": "recombinative desorption, as the site's atoms change (reaction: Cl* + H* → HCl(g); crystal: Si; face: (001)-2×1 with rebonded SB steps; cover of the other sites: none; site: the two atoms of the upper terrace's last dimer)", "what_changes": "the site's atoms", "here": "at the two atoms of the upper terrace's last dimer (Si–Cl and Ge–H)"}, {"series": "recombinative desorption, as the reaction changes (crystal: Si; face: (001)-2×1 with rebonded SB steps; cover of the other sites: none; site: the two atoms of the upper terrace's last dimer; site's atoms: Si and Ge)", "what_changes": "the reaction", "here": "Cl* + H* → HCl(g), at the two atoms of the upper terrace's last dimer (Si–Cl and Ge–H)"}, {"series": "recombinative desorption, as the cover of the other sites changes (reaction: Cl* + H* → HCl(g); crystal: Si; face: (001)-2×1 with rebonded SB steps; at the two atoms of the upper terrace's last dimer (Si–Cl and Ge–H))", "what_changes": "the cover of the other sites", "here": "none"}], "method": {"slab": "The slab has 7 atomic layers, and was built at the bulk's r²SCAN+rVV10 lattice constants. Its lowest two layers are held, as is the underside's ending of H. The top's reconstruction and cover were chosen, and weren't tested against others. For this record DFT relaxed all but the 128 held atoms of the slab's 270 (GeSi₂₀₃H₆₅Cl), in a periodic cell of 15.37 by 30.75 Å at 90° (4.73 nm²) that is 25 Å high.", "dft": "Plane-wave PAW DFT in our DFT code, with a cutoff of 510 eV (around which the plane waves fade out), the single k-point (0.25, 0.25), Gaussian smearing of 0.02 eV and a dipole correction. Each gas is one molecule in a box, at the same cutoff. Structures were converged on r²SCAN+rVV10's own forces, to 0.03 eV/Å unless a doubt says otherwise, by our optimiser, in which a learned potential only chooses the next point. Each energy is then a single point with a search for lower electronic states, magnetic ones included. The values in HSE06-D3(BJ), rev-vdW-DF2 and RPBE are such single points on r²SCAN+rVV10's structures, and not those methods' own minima or saddles. RPBE has no dispersion term, so can put a state that dispersion binds, as it does a large adsorbed molecule, far too high.", "search": "Paths were searched with the potential PET-MAD (PET-MAD-S 1.6, learned from r²SCAN without spin), with D3(BJ) added. From 3 choices of reacting atoms it relaxed 190 poses with the bonds half made, tried to climb from 4 of them to saddles, and drove the bonds from 20 other starts, and found 23 paths, repeats included. 2 of the lowest paths were then tried in DFT. The record gives one that runs downhill from the gas if there is one, and otherwise the lowest, preferring those without side reactions. A lower path, or another reaction altogether, may exist.", "zero_point_terms": "They are harmonic, from the vibrations of 8 atoms at and around the reacting bonds, with all the others held. Each is for r²SCAN+rVV10's own states, and needn't suit a method whose value is between others.", "warnings": "The optimiser's points go through the program's interface for dynamics, which can warn of a trajectory's energy whenever the search jumps to an unrelated structure. A real change of electronic state at a given structure shows against its single point, and is then listed as a doubt."}, "known_errors": ["This sort of step missed our check against measurements. Against 6 measured barriers to the desorption of H₂ from Si, Ge and diamond, and of HCl and HBr from Ge, with zero-point terms added and the lowest of our mechanisms for each, r²SCAN+rVV10 was off by 0.33 eV on average (15% of their mean size), and too high in 4. On the same structures the error was 0.34 eV (15%) in HSE06-D3(BJ), 0.43 eV (19%) in rev-vdW-DF2, 0.49 eV (21%) in RPBE. Of 8 differences over 0.3 eV between those cases, r²SCAN+rVV10 had the right sign in 8, and was off by 0.63 eV (39%) on average. Most of the references rest on desorption peaks with an assumed prefactor, and are uncertain by about 15%. The largest misses, on diamond, are each for one mechanism. ", "In 94 random steps of this kind, a second search with two to four times the tries found a path more than 0.1 eV lower, or one with no barrier, in 6, where barriers averaged 1.0 eV. Six slower ones hadn't ended, and neither search can find a mechanism that wasn't among its routes.", "On our structures, mostly of non-metals, VASP's single points repeated 133 of r²SCAN+rVV10's barriers to 0.008 eV on average (1% of their mean size), and 159 reaction energies to 0.012 eV (1%). A finer k-mesh moved such values by under 0.01 eV on average (under 1%), and by 0.17 eV at most.", "Energies are electronic ones, extrapolated to no smearing, with no zero-point, thermal or entropy terms and no spin–orbit coupling. They hold for this slab and coverage, and the slab's size wasn't varied for this case."], "doubts": ["Some of these results are doubtful; see the notes after them."], "reacting_bonds": {"site_and_mechanism": "the two groups join and leave", "bonds_to_form": ["Cl270–H269"], "bonds_to_break": ["Ge4–H269"], "pairs_that_the_search_drew_together": ["Si3–H269"], "bonds_free_to_break_or_stay": ["Si3–Cl270"]}, "outcome": "No saddle was found. The atoms were dragged into the product's bonding, and fell out of it when they were let go. So as far as it was followed, the step needs only the rise to the products apart. The rest of the way to the gas wasn't calculated.", "values": [{"quantity": "rise with no saddle", "definition": "The energy of the products apart less that of the surface before the step. r²SCAN+rVV10 found no saddle on the way. The other methods didn't test for one.", "eV": {"r²SCAN+rVV10": 2.39, "HSE06-D3(BJ)": 2.38, "rev-vdW-DF2": 2.07, "RPBE": 1.79}, "agreement": "The slab's 3 methods with dispersion span 0.32 eV, or 13% of r²SCAN+rVV10's value.", "zero_point_term_to_add_eV": {"r²SCAN+rVV10": -0.07}}, {"quantity": "reaction energy", "definition": "The energy of the products apart less that of the surface before the step. It's negative where the step releases energy. The surface after is the lowest of 3 relaxed forms.", "eV": {"r²SCAN+rVV10": 2.39, "HSE06-D3(BJ)": 2.38, "rev-vdW-DF2": 2.07, "RPBE": 1.79}, "agreement": "The slab's 3 methods with dispersion agree on the sign, and span 0.32 eV, or 13% of r²SCAN+rVV10's value. RPBE, without dispersion, has the same sign as r²SCAN+rVV10.", "zero_point_term_to_add_eV": {"r²SCAN+rVV10": -0.07}}], "notes": ["HSE06-D3(BJ)'s values are less sure, since the program warned of the surface before the step and the surface after the step (dispersion reference change)."], "states": {"about": "All of these are r²SCAN+rVV10's, unless a key names another method. An atom's number is its place in the cell, and a bonded neighbour is any atom within about 1.3 times the sum of the covalent radii, which at a saddle can be a mere contact. Energies count from the surface before the step, with any arriving gas far away. Stiff vibrations are the harmonic ones above 1300 cm⁻¹, of the atoms around the reacting bonds alone. Bader's charges are left out where their basins were doubtful, and on a slab with covalent bonds between like atoms, where their signs can mislead. Löwdin's are on another scale, and are too positive by the electrons that their orbitals miss, as their mean shows. Atoms' moments are Hirshfeld's. A slab's gap and edges are those of the whole thin slab at its k-points, surface states and underside included, so they aren't the material's own. Those points omit Γ, so they can overstate even the slab's gap, and serve only to compare states. Where a molecule has no bound empty level, its LUMO is a state of its box. The dipole is the whole cell's, and is positive where its positive end is on top.", "in_order": [{"state": "the surface before the step", "is": "a minimum", "energy_eV": 0.0, "lengths_Å": {"Cl270–H269": 3.7, "Ge4–H269": 1.54, "Si3–H269": 3.27, "Si3–Cl270": 2.08}, "stiff_vibrations_per_cm": [2062], "bonded_neighbours_Å": {"Si3": "Cl270 2.08, Si27 2.42, Si31 2.46, Ge4 2.46", "Ge4": "H269 1.54, Si28 2.46, Si3 2.46, Si32 2.49", "H269": "Ge4 1.54", "Cl270": "Si3 2.08"}, "loewdin_charges_e": {"Si3": 0.4, "Ge4": 0.04, "H269": 0.0, "Cl270": -0.23, "mean of all atoms": 0.04}, "moments_muB": {"cell": 0.0, "Si8": -0.22, "Si7": 0.2}, "gap_eV": {"r²SCAN+rVV10": 0.39, "HSE06-D3(BJ)": 0.66}, "band_edges_from_the_vacuum_eV": {"r²SCAN+rVV10": {"highest_filled": -5.07, "lowest_empty": -4.68}, "HSE06-D3(BJ)": {"highest_filled": -5.17, "lowest_empty": -4.51}}, "dipole_e_Å": -0.44}, {"state": "the path's start", "is": "a minimum", "energy_eV": 0.0, "lengths_Å": {"Cl270–H269": 3.71, "Ge4–H269": 1.54, "Si3–H269": 3.28, "Si3–Cl270": 2.08}}, {"state": "the path's end", "is": "no minimum, but the point to which the atoms were dragged", "energy_eV": 2.44, "lengths_Å": {"Cl270–H269": 1.28, "Ge4–H269": 3.41, "Si3–H269": 3.88, "Si3–Cl270": 4.23}}, {"state": "the surface after the step", "is": "a minimum", "bonded_neighbours_Å": {"Si3": "Si27 2.34, Si31 2.45, Si59 2.80, Ge4 2.44", "Ge4": "Si3 2.44, Si28 2.55, Si32 2.57"}, "loewdin_charges_e": {"Si3": 0.21, "Ge4": -0.13, "mean of all atoms": 0.04}, "gap_eV": {"r²SCAN+rVV10": 0.38, "HSE06-D3(BJ)": 0.64}, "band_edges_from_the_vacuum_eV": {"r²SCAN+rVV10": {"highest_filled": -5.03, "lowest_empty": -4.66}, "HSE06-D3(BJ)": {"highest_filled": -5.12, "lowest_empty": -4.48}}, "dipole_e_Å": -0.37, "other_bonds_since_the_reactants": "Si1–Si57, Si3–Si59, Si9–Si69 and Si11–Si71 formed, and Si2–Si57, Si10–Si69 and Si12–Si71 parted"}, {"state": "the leaving gas", "is": "a molecule of HCl", "lengths_Å": {"Cl270–H269": 1.28}, "stiff_vibrations_per_cm": [2972], "bonded_neighbours_Å": {"H269": "Cl270 1.28", "Cl270": "H269 1.28"}, "loewdin_charges_e": {"H269": 0.28, "Cl270": -0.19, "mean of all atoms": 0.05}, "homo_lumo_gap_eV": {"r²SCAN+rVV10": 7.77, "HSE06-D3(BJ)": 8.29}}]}, "structures": {"about": "Positions in Å of the reacting groups and the atoms that hold them, with the vacuum along +z. The slab is periodic in its plane, so two bonded atoms may be printed a cell apart. The minima and saddles are r²SCAN+rVV10's.", "the path's start": "Si3 8.38 15.01 14.92; Ge4 10.84 14.97 14.95; Si27 7.74 13.13 13.53; Si28 11.45 13.02 13.58; Si31 7.79 17.12 13.81; Si32 11.43 17.10 13.83; Si59 9.63 13.39 12.16; H269 11.29 15.01 16.42; Cl270 7.61 15.01 16.85", "the surface after the step": "Si3 8.67 14.90 14.41; Ge4 10.95 14.99 15.25; Si27 7.71 12.92 13.62; Si28 11.51 13.12 13.61; Si31 7.80 17.09 13.77; Si32 11.44 17.08 13.84; Si59 9.63 13.41 12.24"}, "notes_on_the_results": {"doubts": ["In at least one state a bare dimer is flat, with opposed spins, where the clean face's are buckled. The values may include that change, whose sign depends on the method.", "Each slab's structure was made without spin, and wasn't made again where a single point found a lower state, to keep the steps buckled. ", "By the surface after the step, Si1–Si57, Si9–Si69 and Si11–Si71 formed, and Si2–Si57, Si10–Si69 and Si12–Si71 parted too. The equation doesn't show that, and the energies include it.", "The single point of the surface before the step has a force of 0.15 eV/Å, where the run that made its structure had 0.03. That run had no spin, and the single point has moments.", "The single point of the path's start has a force of 0.11 eV/Å, where the run that made its structure had 0.02. That run had no spin, and the single point has moments."]}, "run_times": ["relaxations with the learned potential PET-MAD and D3(BJ) (270 atoms): 153 s on 8 vCPUs (AMD EPYC).", "r²SCAN+rVV10 relaxation in our DFT code, with the learned potential PET-MAD choosing the steps, 5 runs (268 to 270 atoms): 179 to 837 s each on 16 vCPUs (AMD EPYC).", "a run of our DFT code that needed more memory, 9 runs (268 to 270 atoms): 236 to 1,100 s each on 16 vCPUs (AMD EPYC, Intel Xeon, Intel Xeon Platinum 8488C).", "r²SCAN+rVV10 single point in our DFT code, with a search for lower electronic states, 7 runs (268 to 270 atoms): 780 to 6,510 s each on 32 vCPUs (AMD EPYC, Intel Xeon).", "search for the step's paths with the learned potential PET-MAD and D3(BJ) (270 atoms): 8,400 s on 16 vCPUs (AMD EPYC).", "r²SCAN+rVV10 search for saddles and their ends in our DFT code, with the learned potential PET-MAD choosing the steps (270 atoms): 16,553 s on 16 vCPUs (Intel Xeon).", "r²SCAN+rVV10 relaxation of a molecule in our DFT code, with the learned potential PET-MAD choosing the steps (2 atoms): 18 s on 8 vCPUs (Intel Xeon).", "r²SCAN+rVV10 single point of a molecule in our DFT code, with a search for lower electronic states (2 atoms): 17 s on 8 vCPUs (AMD EPYC 9755).", "rev-vdW-DF2 single point of a molecule in our DFT code, with a search for lower electronic states (2 atoms): 23 s on 8 vCPUs (Intel Xeon).", "RPBE single point of a molecule in our DFT code, with a search for lower electronic states (2 atoms): 14 s on 8 vCPUs (Intel Xeon).", "HSE06-D3(BJ) single point of a molecule in our DFT code, with a search for lower electronic states (2 atoms): 24 s on 8 vCPUs (Intel Xeon).", "rev-vdW-DF2 single point in our DFT code, with a search for lower electronic states, 2 runs (268 to 270 atoms): 491 to 1,107 s each on 32 vCPUs (AMD EPYC 9755, Intel Xeon).", "RPBE single point in our DFT code, with a search for lower electronic states, 2 runs (268 to 270 atoms): 575 to 1,671 s each on 16 vCPUs (Intel Xeon).", "HSE06-D3(BJ) single point in our DFT code, with a search for lower electronic states, 2 runs (268 to 270 atoms): 74 to 120 s each on one H100.", "r²SCAN+rVV10 force constants by finite differences in our DFT code, 2 runs (268 to 270 atoms): 1,540 to 3,579 s each on 16 vCPUs (Intel Xeon).", "r²SCAN+rVV10 force constants by finite differences in our DFT code (2 atoms): 50 s on 8 vCPUs (Intel Xeon)."]}